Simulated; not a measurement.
{"formula": "Cd4TeSe3", "space_group": "Pmm2", "property": "Bader charges", "method": {"name": "r²SCAN+rVV10, with Bader's analysis of the density", "program": "our DFT code", "known_error": "In our tests on over 100 crystals, our DFT code's and VASP's mean charges of an element differed by 0.01 e in the median, and by about 0.3 e at most, in perchlorates, where our DFT code's match a calculation with all the electrons."}, "notes": ["Sites are numbered by element in the order of the structure's list, and are given only where an element's atoms differ by 0.05 e or more.", "A Bader charge is not an oxidation state: in a salt it's usually smaller, and in an alloy it also counts how the atoms share the space.", "Our own script averages the atoms' charges, and gives any maximum of the density on a bond between two like atoms of a non-metal or metalloid to those atoms.", "The values leave out spin–orbit coupling.", "The remaining notes are on the crystal's structure and ground state.", "Without spin–orbit coupling, a narrow gap in r²SCAN+rVV10 of a compound of Sb, Te, Hg or Tl can be too wide as well as too narrow.", "With spin–orbit coupling a gap in r²SCAN+rVV10 is usually too narrow, so it needn't be nearer the real one than the gap without."], "values": {"mean_charges_e": {"Cd": 0.76, "Te": -0.61, "Se": -0.81}, "charges_of_unlike_sites_e": {"Cd1": 0.71, "Cd2": 0.82, "Cd3": 0.76}, "mean_basin_volumes_Å3": {"Cd": 22.8, "Te": 42.9, "Se": 35.0}}, "structure": {"cell": {"a": 4.392, "b": 8.785, "c": 6.19}, "sites": [["Cd", "1a", 0, 0, 0], ["Cd", "1b", 0, 0.5, 0.0378], ["Cd", "2h", 0.5, 0.2617, 0.5376], ["Te", "1c", 0.5, 0, 0.2791], ["Se", "1d", 0.5, 0.5, 0.2778], ["Se", "2g", 0, 0.2586, 0.7787]], "relaxed_in": "r²SCAN+rVV10", "starting_structure": "a calculated one from the Materials Project"}, "ground_state": {"method": "r²SCAN+rVV10", "program": "our DFT code", "energy_above_hull_meV_per_atom": 8, "magnetic_order": "none"}, "run_times": {"this_property": ["Our DFT code, r²SCAN+rVV10 single point with Bader charges (8 atoms, 144 k-points): 17 s on 4 vCPUs (AMD EPYC)."]}}